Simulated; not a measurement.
{"formula": "Zn(N3)2", "space_group": "C2", "property": "surface energy and band edges", "of": {"face": "(2 0 -1)", "terminations": ["half a plane of N, with N at 0.96 Å beneath it as cut", "half a plane of N, with N at 0.96 Å beneath it as cut"]}, "method": {"name": "r²SCAN on a slab, with HSE06 for the band edges that are marked so", "program": "dft", "known_error": "In our tests on ten faces, ionisation energies were on average 0.4 eV off in HSE06 and 0.8 in r²SCAN, and up to 1.1 and 1.7 too low (MgO), and seven faces' affinities 0.3 and 0.4 eV off on average, and up to 0.9 and 1.2; the surface energy is untested."}, "notes": ["The cut leaves half of one plane on each side, and a face that ends in a whole plane can have very different values.", "The cut breaks 2.6 Zn–N (2.00 Å) bonds per nm², for the two new faces together.", "The slab's two sides end in the same planes, but their atoms may lie differently, so its energy and stress are their means, and any pair of numbers has one for each.", "The slab is bare and stoichiometric. A learned potential (PET-OMat) chose its cut and starting positions, from which r²SCAN relaxed it, with its middle held. A reconstruction may have been missed.", "The remaining notes are on the crystal's structure and ground state.", "r²SCAN makes azides too stable beside N₂. So an azide can seem stable though the real one would release energy by giving off N₂.", "The gap in r²SCAN is typically 20 to 30% too narrow, by our tests."], "caution": "Some of these results are doubtful; see the notes after them.", "values": {"mean_surface_energy_J_per_m2": 0.27, "ionisation_energy_eV": [6.91, 6.92], "electron_affinity_eV": [2.94, 2.95], "ionisation_energy_hse06_eV": [7.45, 7.46], "electron_affinity_hse06_eV": [2.46, 2.48], "mean_tensile_surface_stress_averaged_over_directions_N_per_m": 0.4, "outer_atoms_move_out_from_slab_middle_A": [{"N": {"least": -0.39, "greatest": -0.25}}, {"N": {"least": -0.38, "greatest": -0.26}}]}, "structure": {"cell": {"a": 10.97, "b": 5.635, "c": 7.185, "beta": 117.37}, "sites": [["Zn", "4c", 0.1412, 0, 0.931], ["N", "2a", 0, 0.4399, 0], ["N", "2a", 0, 0.641, 0], ["N", "2a", 0, 0.8579, 0], ["N", "2b", 0, 0.1806, 0.5], ["N", "4c", 0.0848, 0.1899, 0.6738], ["N", "4c", 0.1555, 0.6727, 0.4965], ["N", "4c", 0.1875, 0.6871, 0.6706], ["N", "4c", 0.2191, 0.7072, 0.856]], "relaxed_in": "r²SCAN", "starting_structure": "a calculated one from the Materials Cloud three-dimensional crystals database, as copied in the data set Massive Atomic Diversity", "slab": {"atoms": 84, "thickness_A": 15.6, "surface_cell": {"a": 7.31, "b": 10.81, "gamma": 74.1}}}, "ground_state": {"method": "r²SCAN", "program": "dft", "energy_above_hull_meV_per_atom": 415, "magnetic_order": "none"}, "notes_on_the_results": {"notes": ["Relaxing moves N atoms by up to 1.1 Å, so the values are of a face that has rearranged, and may no longer end as it was cut.", "Another cut of this face gives 0.32 J/m²."]}, "run_times": {"this_property": ["The learned potential PET-OMat, first guess at the structure, which DFT may not use (14 atoms): 9 s on 4 vCPUs (AMD EPYC).", "The learned potential PET-OMat, screening and relaxations of candidate slabs, 4 runs (at most 128 atoms): from 3.4 min (1 face) to 19 min (12 faces) on 16 vCPUs (AMD EPYC), summing to 34 min.", "r²SCAN single point, 15 runs: from 10 s (56 atoms, 8 k-points, cell with vacuum) to 2.8 min (70 atoms, 72 k-points, cell with vacuum) on 16 vCPUs (AMD EPYC), summing to 12 min.", "r²SCAN single point, 11 runs: from 11 s (28 atoms, 30 k-points) to 2.2 min (14 atoms, 1,008 k-points) on 4 vCPUs, summing to 6.6 min.", "r²SCAN relaxation in a fixed cell, 2 runs (cell with vacuum): 85 s (42 atoms, 9 k-points, 15 steps) and 94 s (56 atoms, 6 k-points, 11 steps) on 4 vCPUs.", "r²SCAN relaxation in a fixed cell, 4 runs (cell with vacuum): from 39 s (70 atoms, 9 k-points, 9 steps) to 50 s (84 atoms, 6 k-points, 7 steps) on 16 vCPUs (AMD EPYC), summing to 3.1 min.", "r²SCAN single point with band energies, 3 runs (cell with vacuum): from 50 s (84 atoms, 6 k-points, bands at 17 k-points) to 83 s (84 atoms, 8 k-points, bands at 18 k-points) on 16 vCPUs (AMD EPYC), summing to 3.1 min.", "r²SCAN single point with band energies, 2 runs (14 atoms, bands at 1 k-point): 7 s (30 k-points) and 7 s (36 k-points) on 4 vCPUs (AMD EPYC).", "HSE06 single point with band energies (14 atoms, 30 k-points, bands at 2 k-points): 15 s on 16 vCPUs (AMD EPYC).", "HSE06 single point, 3 runs (cell with vacuum): from 56 s (42 atoms, 6 k-points) to 58 s (56 atoms, 3 k-points) on 16 vCPUs (AMD EPYC), summing to 2.9 min.", "Together these used 15 vCPU-hours.", "These runs were for 8 cuts of its faces together."]}}